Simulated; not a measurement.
{"formula": "AgMn2Br6", "space_group": "P-31m", "property": "magnetocrystalline anisotropy and orbital moments", "method": {"name": "r²SCAN with spin–orbit coupling, by second variation with a local stand-in for r²SCAN's exchange–correlation kernel in the spins' response", "program": "dft", "known_error": "On 20 ferromagnetic metals in our tests, given their measured structures and orders, it had the measured easy direction for 15 and the anisotropy constant within a factor of two for 10, but another order can reverse its sign."}, "notes": ["The finest k-mesh has 1,536 points, with 133 empty bands and a smearing of 0.1 eV.", "The remaining notes are on the crystal's structure and ground state.", "r²SCAN+U+rVV10 can choose the wrong magnetic order, or give one to a crystal that really has none."], "caution": "The crystal's structure or ground state is in some doubt; see the notes after the results.", "structure": {"cell": {"a": 6.648, "c": 6.134}, "sites": [["Ag", "1a", 0, 0, 0], ["Mn", "2d", "1/3", "2/3", 0.5], ["Br", "6k", 0.3455, 0, 0.2556]], "relaxed_in": "r²SCAN+U+rVV10 (U = 1.7 eV on Mn)", "starting_structure": "a calculated one from the Alexandria database"}, "values": {"anisotropy_constant_MJ_per_m3": null}, "ground_state": {"method": "r²SCAN+U+rVV10", "program": "dft", "energy_above_hull_meV_per_atom": 35, "magnetic_order": "ferromagnetic"}, "notes_on_the_results": {"notes": ["None of the figures below is given as a value, since it is an oxide or a halide that comes out as a metal, which is often false and then spoils the anisotropy.", "Spin–orbit coupling is added to the collinear state by second variation. In r²SCAN the spin moments within atomic spheres are Ag −0.11, Mn 4.32 μB. This calculation leaves out the U, so its moments and gap differ from the ground state's. The net spin moment gives μ₀M = 0.45 T.", "The easy axis comes out as c. Spins at right angles to it, along [1 −1 0], cost 0.381 meV per magnetic atom more, so K = 0.52 MJ/m³, to within about 0.04 from the k-points and their smearing.", "Orbital moments within atomic spheres, in second variation, with the spins along c and then along [1 −1 0], and positive where parallel to the atom's spin: Ag 0.010 and 0.011; Mn 0.020 and 0.016 μB.", "The remaining notes are on the crystal's structure and ground state.", "The crystal comes out as a metal with its U, which suits insulators: a U favours moments, and an order of charges or orbitals that would open a gap can be missed."]}, "run_times": {"this_property": ["r²SCAN single point with force-theorem magnetic anisotropy, 2 runs (9 atoms, 192 k-points, spin-polarised): 42 s and 51 s (1,536-point k-mesh for the non-self-consistent bands) on 16 vCPUs.", "pymatgen, Ewald sums of magnetic dipoles: 1 s on 4 vCPUs (Intel Xeon).", "Together these used 25 vCPU-minutes."]}}